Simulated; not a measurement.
{"formula": "Si", "space_group": "Cmcm", "property": "infrared spectrum", "method": {"name": "r²SCAN, from the harmonic vibrations at Γ and the Born charges", "program": "dft", "known_error": "In our tests of r²SCAN on 200 measured infrared and Raman lines of 41 crystals, half of the frequencies were within 1.6% and nine in ten within 7%, soft ones worst, but no intensity was compared with a measurement."}, "notes": ["By symmetry, the optical modes are 6Ag + 3B1g + 3B2g + 6B3g, seen in Raman spectra alone; 5B1u + 5B2u + 2B3u, seen in infrared spectra alone; and 3Au, seen in neither."], "caution": "The crystal's structure or ground state is in some doubt; see the notes after the results.", "values": {"infrared_active_lines": 12, "strongest_line_cm-1": 304, "its_intensity_km_per_mol": 12.1, "total_intensity_km_per_mol": 16.3, "highest_polar_longitudinal_frequency_cm-1": 536, "lines": [{"frequency_cm-1": 59, "symmetry": "B1u (∥ c)", "relative_intensity": 0, "raman_active": false}, {"frequency_cm-1": 202, "symmetry": "B1u (∥ c)", "relative_intensity": 4, "raman_active": false}, {"frequency_cm-1": 304, "symmetry": "B1u (∥ c)", "relative_intensity": 100, "raman_active": false}, {"frequency_cm-1": 414, "symmetry": "B2u (∥ b)", "relative_intensity": 20, "raman_active": false, "motion": "stretches Si–Si"}, {"frequency_cm-1": 435, "symmetry": "B2u (∥ b)", "relative_intensity": 2, "raman_active": false, "motion": "stretches Si–Si"}, {"frequency_cm-1": 504, "symmetry": "B1u (∥ c)", "relative_intensity": 3, "raman_active": false, "motion": "stretches Si–Si"}, {"frequency_cm-1": 536, "symmetry": "B2u (∥ b)", "relative_intensity": 2, "raman_active": false, "motion": "stretches Si–Si"}], "all_absorbing_lines_cm-1": [59, 113, 168, 178, 202, 304, 414, 423, 435, 475, 504, 536], "their_relative_intensities": [0, 1, 0, 1, 4, 100, 20, 0, 2, 2, 3, 2]}, "measured": ["Measured on Si (Fd-3m): zone-centre LO phonon 520 cm⁻¹ (Raman scattering).", "Measured on Si (diamond, Fd-3m): zone-centre LO phonon 15.69 THz.", "Measured on Si (Fd-3m): zone-centre LO phonon 15.5 THz (degenerate LO and TO at zone centre)."], "structure": {"cell": {"a": 3.83, "b": 10.719, "c": 12.685}, "sites": [["Si", "8f", 0, 0.0287, 0.0906], ["Si", "8f", 0, 0.2427, 0.0549], ["Si", "8f", 0, 0.4287, 0.1573]], "relaxed_in": "r²SCAN", "starting_structure": "a calculated one from the Materials Project"}, "ground_state": {"method": "r²SCAN", "program": "dft", "energy_above_hull_meV_per_atom": 110, "magnetic_order": "none"}, "notes_on_the_results": {"notes": ["The lines are at their harmonic, transverse frequencies. Stability away from Γ wasn't calculated. Only some are described one by one, mostly the strongest. Intensities are areas, averaged over directions and for a mole of the formula as it's written. A relative one has the largest as 100. Brackets give the direction of the field that is absorbed. A line with no motion named may still stretch bonds.", "The remaining notes are on the crystal's structure and ground state.", "Another structure of this formula, a measured one (COD 4104917) in space group Fd-3m, lies 110 meV per atom below the crystal.", "At its size, the gap in r²SCAN is typically 20 to 40% too narrow, by our tests, and can be under half the real one."]}, "run_times": {"this_property": ["r²SCAN DFPT Γ-point phonons, permittivity and Born charges with their ground state (12 atoms, 180 k-points, 704-point k-mesh for the field's response in a reduced basis): 2.9 min on 16 vCPUs (AMD EPYC)."]}}